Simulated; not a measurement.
{"formula": "Hf4N3S", "space_group": "P6_3/mmc", "property": "electric field gradients and quadrupole couplings", "method": {"name": "r²SCAN", "program": "dft", "known_error": "In our tests on 74 crystals, 83 quadrupole couplings of various elements lay typically 10% from the measured ones, and within 25% four times in five, though small ones can be far off."}, "notes": ["The gradients are for atoms at rest. Vzz is the tensor's principal value of largest size. A coupling is the size of eQVzz/h, for the isotope's tabulated quadrupole moment Q (Stone, IAEA, INDC(NDS)-0833, 2021). A site's number counts its element's sites in the structure's order.", "Spin–orbit coupling is left out, which can move the gradients at and beside Hf. In our tests it moved some heavy elements' by next to nothing, and Bi's in Bi₂Se₃ by over half."], "caution": "Some of these results are doubtful; see the notes after them.", "values": {"sites": {"Hf1": {"Vzz_1e21_V_per_m2": 0.87, "asymmetry": 0.0, "isotope": "177Hf", "quadrupole_coupling_size_MHz": 70.8, "highest_NQR_line_MHz": 15.2}, "Hf2": {"Vzz_1e21_V_per_m2": 2.77, "asymmetry": 0.0, "isotope": "177Hf", "quadrupole_coupling_size_MHz": 225, "highest_NQR_line_MHz": 48.3}, "N1": {"Vzz_1e21_V_per_m2": -0.72, "asymmetry": 0.0, "Vzz_axis": "along c", "isotope": "14N", "quadrupole_coupling_size_MHz": 0.357, "highest_NQR_line_MHz": 0.267}, "N2": {"Vzz_1e21_V_per_m2": 0.04}, "S": {"Vzz_1e21_V_per_m2": 5.71, "asymmetry": 0.0, "isotope": "33S", "quadrupole_coupling_size_MHz": 9.58, "highest_NQR_line_MHz": 4.79}}}, "structure": {"cell": {"a": 3.256, "c": 22.465}, "sites": [["Hf", "4e", 0, 0, 0.1696], ["Hf", "4f", "1/3", "2/3", 0.0594], ["N", "2a", 0, 0, 0], ["N", "4f", "1/3", "2/3", 0.6128], ["S", "2c", "1/3", "2/3", 0.25]], "relaxed_in": "r²SCAN", "starting_structure": "a calculated one from the Open Quantum Materials Database"}, "ground_state": {"method": "r²SCAN", "program": "dft", "energy_above_hull_meV_per_atom": 104, "magnetic_order": "none"}, "notes_on_the_results": {"notes": ["By Löwdin's projections, N1's p orbital along the axis of Vzz holds 1.45 electrons, and the two across it 1.42 each on average; N2's p orbital along the axis of Vzz holds 1.40 electrons, and the two across it 1.40 each on average. These counts move charge from anions to cations, so they compare only between sites with like neighbours, and to about 0.03 electron. In our tests an imbalance of under 0.2 electron followed the gradient poorly.", "At Hf1, Hf2 and S, a coarser mesh of k-points may change the gradient by up to a quarter, or by 0.04 × 10²¹ V/m² where it is small.", "At N2 the asymmetry comes out as 0.00, with Vzz along c, and 14N's coupling and highest NQR line as 0.019 and 0.014 MHz. Only Vzz is given as a value, and it shows only that the gradient is near zero, since in a metal so small a one may be mostly the k-mesh's noise."]}, "run_times": {"this_property": ["r²SCAN single point with electric field gradients (16 atoms, 1,089 k-points): 19 s on 16 vCPUs (Intel Xeon).", "r²SCAN single point with electric field gradients (16 atoms, 675 k-points): 52 s on 4 vCPUs (Intel Xeon).", "r²SCAN single point (16 atoms, 675 k-points): 65 s on 4 vCPUs (Intel Xeon).", "Together these used 13 vCPU-minutes."]}}